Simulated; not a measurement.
{"formula": "Sc4CSe3", "space_group": "I4/mmm", "property": "plasma frequency and Fermi velocity", "method": {"name": "r²SCAN", "program": "The DFT code and BoltzTraP2 26.3.1", "known_error": "In our tests on 28 metals, its plasma frequencies missed the measured ones by 13% in the median and were mostly too high, most of all in the magnets Fe and FeSn, at 1.7 and 2.6 times the measured."}, "notes": ["BoltzTraP2 interpolated the bands from 153 irreducible k-points. The sums over the Fermi surface are at 300 K, without spin–orbit coupling. The plasma frequency is Drude's, unscreened. All electrons are taken to have one mean free path λ, which isn't calculated. Correlations that make electrons heavier are left out."], "caution": "The crystal's structure or ground state is in some doubt; see the notes after the results.", "structure": {"cell": {"a": 5.283, "c": 10.77}, "sites": [["Sc", "4c", 0, 0.5, 0], ["Sc", "4e", 0, 0, 0.2028], ["C", "2a", 0, 0, 0], ["Se", "2b", 0, 0, 0.5], ["Se", "4d", 0, 0.5, 0.25]], "relaxed_in": "r²SCAN", "starting_structure": "a guess, made by putting other elements into a structure that a learned potential had relaxed, and scaling its cell"}, "values": {"plasma_frequency_eV": 3.74, "rms_fermi_velocity_1e5_m_per_s": 4.67, "resistivity_times_mean_free_path_1e-16_ohm_m2": 17.7, "lowest_plasma_frequency_eV": 2.76, "highest_plasma_frequency_eV": 4.14, "resistivity_times_mean_free_path_along_best_axis_1e-16_ohm_m2": 15.1, "resistivity_times_mean_free_path_along_worst_axis_1e-16_ohm_m2": 27.0}, "ground_state": {"method": "r²SCAN", "program": "dft", "energy_above_hull_meV_per_atom": 113, "magnetic_order": "none"}, "notes_on_the_results": {"notes": ["The plasma frequency is 4.14 eV in the ab plane and 2.76 along c, with a root mean square of 3.74. On their own k-mesh, these sums have 0.46 states per eV and atom at the Fermi level.", "The resistivity times λ is 15.1 × 10⁻¹⁶ Ω m² in the ab plane and 27.0 along c, with a harmonic mean of 17.7.", "The remaining notes are on the crystal's structure and ground state.", "Another structure of this formula, one from Alexandria in space group Cmmm, lies 94 meV per atom below the crystal."]}, "run_times": {"this_property": ["r²SCAN single point with band energies, 2 runs (8 atoms, 288 k-points): 28 s (bands at 66 k-points) and 41 s (bands at 153 k-points) on 4 vCPUs (AMD EPYC).", "r²SCAN single point with band energies (8 atoms, 288 k-points, bands at 320 k-points): 17 s on 16 vCPUs (Intel Xeon).", "BoltzTraP2, band interpolation and Boltzmann transport, 2 runs (8 atoms, 4 bands): 4 s (66 irreducible k-points) and 4 s (153 irreducible k-points) on 4 vCPUs (Intel Xeon).", "Together these used 9.7 vCPU-minutes."]}}